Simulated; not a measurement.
{"formula": "Na2MnBr2Cl2", "space_group": "Cmmm", "property": "orbital make-up of the electronic states", "method": {"name": "r²SCAN+U+rVV10 (U = 1.7 eV on Mn), with Löwdin's projections of the states", "program": "our DFT code", "known_error": "In our tests on eleven compounds of Cr to Ni, VASP's U, which acts on other orbitals than our DFT code's, gave the d states 1 to 9 points more of the valence edge, in one made the lowest empty state another band's, and moved the d states' centre up by up to 0.4 eV and the anion's p down by up to 0.6 in the five where those were compared, while another choice of orbitals often changes a share by 10 to 60% of itself."}, "notes": ["Our DFT code projects the states on free atoms' orbitals, made orthogonal by Löwdin's method, and our own script averages over energy, so counts and shares are approximate.", "A shell's centre is the mean energy of the middle 80% of its filled states, over all its element's atoms, and its marks are the means around their 10% and 90% points. Its count includes its share of the bonds, so a formally empty shell has one too.", "Energies are from the valence-band top, and states are counted down to −12 eV, or −17 for Br 4p and Cl 3p. A shell may have gaps between its marks, so its centre is a mean and needn't be a level. Weight in a distant band can pull a mark far out, and the centre too.", "The U lowers the filled states of the shell that it acts on and raises the empty ones, so these figures depend on its size.", "The shares of the highest filled and the lowest empty state are means over any states that are degenerate with them. Those within 0.3 eV can differ, since a flatter band nearby can outweigh that state.", "The rest of the states lies in shells that aren't named, such as most elements' outer s, or in no orbital, as between the atoms. Most metals' empty p shells aren't projected on, so their neighbours' counts and shares take in part of that weight.", "These states are calculated without spin–orbit coupling, which would split Br 4p.", "The remaining notes are on the crystal's structure and ground state.", "In our tests on five chlorides and bromides, the gap in r²SCAN with a U was up to 1.5 eV too narrow.", "r²SCAN+U+rVV10 can choose the wrong magnetic order, or give one to a crystal that really has none."], "values": {"filled_shells": {"Mn 3d": {"electrons_per_atom": 5.2, "centre_eV": -3.14, "lower_mark_eV": -4.0, "upper_mark_eV": -1.0}, "Br 4p": {"electrons_per_atom": 5.6, "centre_eV": -1.98, "lower_mark_eV": -3.6, "upper_mark_eV": -0.8}, "Cl 3p": {"electrons_per_atom": 5.7, "centre_eV": -2.54, "lower_mark_eV": -3.7, "upper_mark_eV": -1.4}}, "shares_within_0.3_eV_of_the_valence_band_top_percent": {"Br 4p": 74, "Mn 3d": 23, "Cl 3p": 2, "the rest": 1}, "shares_within_0.3_eV_of_the_conduction_band_bottom_percent": {"Mn 3d": 89, "Br 4p": 1, "the rest": 9}, "shares_of_the_highest_filled_state_percent": {"Br 4p": 78, "Mn 3d": 21}, "shares_of_the_lowest_empty_state_percent": {"Mn 3d": 88, "Br 4p": 1, "the rest": 12}}, "structure": {"cell": {"a": 7.773, "b": 11.631, "c": 3.884}, "sites": [["Na", "4e", 0.25, 0.25, 0], ["Mn", "2c", 0.5, 0, 0.5], ["Br", "4g", 0.2567, 0, 0], ["Cl", "4j", 0, 0.2797, 0.5]], "relaxed_in": "r²SCAN+U+rVV10 (U = 1.7 eV on Mn)", "starting_structure": "a calculated one, made by putting other elements into a structure from the Materials Project or the Crystallography Open Database and relaxing it with the learned potential PET-OMat"}, "ground_state": {"method": "r²SCAN+U+rVV10", "program": "our DFT code", "energy_above_hull_meV_per_atom": 1, "magnetic_order": "antiferromagnetic"}, "run_times": {"this_property": ["Our DFT code, r²SCAN+U+rVV10 single point with density of states (14 atoms, 84 k-points, 560-point k-mesh for the density of states, spin-polarised): 36 s on 16 vCPUs (AMD EPYC)."]}}